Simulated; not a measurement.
{"what": "The passage of one Cr atom through monolayer 1H-MoSe₂ with two Se vacancies, one in each face and as close as they can be.", "series": ["Metals through monolayer 1H-MoSe₂ with two Se vacancies, one in each face and as close as they can be (the metal changes)", "Cr through openings in monolayer 1H-MoSe₂ (the opening changes)", "Cr through sheets with two chalcogen vacancies, one in each face and as close as they can be (the sheet changes)"], "method": "Plane-wave PAW DFT in our DFT code, with a smooth cutoff about 480 eV, Gaussian smearing of 0.01 eV, a dipole correction and a search for lower electronic states at each minimum and top. Structures, and every value that names no other method, are from r²SCAN+rVV10 on Γ alone, at its own lattice constant. The values of HSE06+rVV10, rev-vdW-DF2, RPBE are single points at those structures, and not their own minima or saddles. HSE06's rVV10 has our DFT code's own fitted damping. RPBE has no dispersion. Each value under energies includes the change that r²SCAN+rVV10 gave on a Γ-centred 3×3 k-mesh. The periodic cell is neutral, with one guest, and the sheet free-standing, with no substrate, metal film or field. Energies are static, with no zero-point or thermal terms, and with collinear spin and no spin–orbit coupling.", "search": "The learned potential PET-MAD-S 1.6 proposed the structures: it dropped the atom on up to ten spots of each face (or of one, where they're alike) and put it at 16 random places in the sheet, all within 2.5 Å of the defect's middle, and relaxed 13 ways through, of which 3 had their minima relaxed in DFT. The minima and tops given here were then relaxed in r²SCAN+rVV10, with every atom free and the cell fixed, the tops by a climbing elastic band. The atom was also dropped into the widest channel, and straight over the potential's best landing, in r²SCAN+rVV10 itself. The path is the lowest over all those hops, which may be joined through copies by symmetry. Hops that looked far lower than the highest weren't climbed. No path was tried on which the atom stays behind in place of one of the sheet's, so a lower route may exist. Bands were split at their relaxed dips, which then count as stops. The landings and the path were chosen on the coarser k-mesh. In choosing the deepest minimum, one more within 0.15 eV of the lowest was also compared on the finer one.", "lab_check": "The barriers are unchecked, as we found no measured one for a metal's passage through a known opening. Against related measurements, mostly on supported sheets or bulk crystals, r²SCAN+rVV10 missed two of our marks. Taking a top under the free atom's energy plus 0.3 eV as passable, it gave 4 of 5 reported outcomes (3 of them inferred with DFT's help), but not the only one that was blocked, Au at bilayer silica. For K on graphene it gave a binding 46% (0.46 eV) stronger, and a height just over 7% lower, than those on graphite, against marks of 25% and 7%. It met our marks on 6 bond lengths in graphene's holes (1.2% off on average; 4 are EXAFS fits of N-doped carbon powders) and on adatoms' sites and magnetism (5 of 6 right, but not Co's site).", "known_errors": "The search can miss a lower path or minimum. A second one, with other random starts and twice the effort, moved 5 of 58 random cases' barriers by over 0.1 eV: one down by 0.4 eV (53%), and four up by 8 to 14%. Another learned potential led DFT to a barrier over 0.1 eV lower in 2 of 27 (by 4 to 5%), and to such a deeper minimum in 1 of 28 (by 7% of its binding). Cells about twice as large moved 10 barriers by 0.05 eV on average (1.5% of their mean, but 45% of the smallest), and their binding energies by up to 7%, though the cases that depend most on the k-mesh weren't among them. In 4 cases VASP, on the same structures, differed by up to 0.02 eV in the barrier (at most 8%) and up to 0.13 eV in the binding energy (29% of that one).", "definitions": "A minimum counts if the guest has pulled none of the sheet's atoms from its place and lies within 3.3 Å of the defect's axis, or else only where no other was found. A landing is the lowest such one that an atom dropped from that side relaxed into, which can lie within the sheet, or at which the proposed paths stopped at over 2.2 Å from the middle on that side, if the way from there has the same top. A barrier is the path's top over that landing, so it leaves out the energy to get away again afterwards. The binding energy is the free atom's and the empty sheet's, less that of the deepest minimum that counts, which needn't lie on the path. A height is over the sheet's middle plane, as that lies about the atom. The solid metal is antiferromagnetic bcc Cr.", "empty_sheet": {"cell": "Mo27Se52", "unstrained_lattice_constant_A": 3.304, "faces_are_alike": true, "widest_straight_channel_radius_to_the_nuclei_A": 1.78, "cell_moment_muB": {"r²SCAN+rVV10": 0.0, "HSE06+rVV10": 0.0, "rev-vdW-DF2": 0.0, "RPBE": 0.0}, "highest_filled_and_lowest_empty_level_from_the_upper_vacuum_eV": {"r²SCAN+rVV10": [-5.6, -4.43], "HSE06+rVV10": [-5.84, -4.25]}, "about": "This is the lowest form that was found from starts near the plain cut. One whose atoms have hopped to other sites could be lower.", "largest_move_as_the_opening_relaxed_A": 0.28}, "free_atom_moment_muB": {"r²SCAN+rVV10": 6.0, "HSE06+rVV10": 6.0, "rev-vdW-DF2": 6.0, "RPBE": 6.0}, "outcome": "In r²SCAN+rVV10 the cell's moment is 4 μB at the upper landing and 0 at the top, so the barrier assumes that the spin changes freely on the way.", "energies": {"barrier_from_above_eV": {"r²SCAN+rVV10": 2.39, "HSE06+rVV10": 3.0, "rev-vdW-DF2": 1.5, "RPBE": 1.89}, "binding_energy_eV": {"r²SCAN+rVV10": 2.54, "HSE06+rVV10": 2.66, "rev-vdW-DF2": 2.53, "RPBE": 1.96}, "top_over_the_free_atom_eV": {"r²SCAN+rVV10": -0.16, "HSE06+rVV10": 0.33, "rev-vdW-DF2": -1.03, "RPBE": -0.07}, "deepest_minimum_over_the_solid_metal_eV": {"r²SCAN+rVV10": 1.2}, "top_over_the_solid_metal_eV": {"r²SCAN+rVV10": 3.59}, "deepest_minimum_over_an_adatom_on_the_perfect_sheet_eV": {"r²SCAN+rVV10": -1.39, "HSE06+rVV10": -1.63, "rev-vdW-DF2": -1.39, "RPBE": -1.31}, "top_over_an_adatom_on_the_perfect_sheet_eV": {"r²SCAN+rVV10": 1.0, "HSE06+rVV10": 1.36, "rev-vdW-DF2": 0.11, "RPBE": 0.58}}, "agreement": {"barrier_from_above": "The 4 functionals span 1.50 eV (63% of r²SCAN+rVV10's value), and agree on the sign.", "binding_energy": "The 4 functionals span 0.70 eV (28% of r²SCAN+rVV10's value), and agree on the sign.", "top_over_the_free_atom": "The 4 functionals span 1.36 eV (850% of r²SCAN+rVV10's value), and differ in sign."}, "rates": {"about": "log₁₀ of the passages a second of an atom at the upper landing, by Arrhenius's law with an assumed, and not calculated, attempt frequency of 10¹³ per second. It leaves out getting away on the far side, and the atom's leaving by easier ways.", "at_100_C": {"r²SCAN+rVV10": -19.3, "HSE06+rVV10": -27.5, "rev-vdW-DF2": -7.3, "RPBE": -12.5, "spread_in_decades": 20.3}, "at_400_C": {"r²SCAN+rVV10": -4.9, "HSE06+rVV10": -9.5, "rev-vdW-DF2": 1.8, "RPBE": -1.2, "spread_in_decades": 11.2}}, "landing_from_above": {"height_A": 2.16, "nearest_neighbours_A": {"Mo": [2.74, 2.74, 2.83]}, "guest_hirshfeld_moment_muB": 4.2, "guest_bader_charge_e": 0.69, "largest_move_of_a_sheet_atom_A": 0.14, "cell_moment_muB": {"r²SCAN+rVV10": 4.0, "HSE06+rVV10": 4.0, "rev-vdW-DF2": 4.0, "RPBE": 4.0}, "highest_filled_and_lowest_empty_level_from_the_upper_vacuum_eV": {"r²SCAN+rVV10": [-4.89, -4.2], "HSE06+rVV10": [-5.22, -4.02]}}, "top_of_the_path": {"height_A": 0.31, "nearest_neighbours_A": {"Mo": [2.34, 2.38, 2.47], "Se": [2.43, 2.48, 2.52, 2.66]}, "guest_hirshfeld_moment_muB": 0.94, "guest_bader_charge_e": 0.73, "sheet_bonds_opened": ["Mo–Mo from 2.82 to 3.77 Å", "Mo–Se from 2.53 to 3.74 Å"], "sheet_bonds_made": ["Mo–Se from 3.92 to 2.71 Å"], "largest_move_of_a_sheet_atom_A": 1.04, "cell_moment_muB": {"r²SCAN+rVV10": 0.0, "HSE06+rVV10": 2.0, "rev-vdW-DF2": 0.0, "RPBE": 0.0}, "highest_filled_and_lowest_empty_level_from_the_upper_vacuum_eV": {"r²SCAN+rVV10": [-5.41, -4.92], "HSE06+rVV10": [-5.75, -5.02]}, "energy_of_bending_the_sheet_alone_eV": 4.24}, "path": {"about": "From above to below, in r²SCAN+rVV10, without the finer mesh. Energies count from the landing from above, and the images' include the smearing's entropy.", "steps": [{"minimum_eV": 0.0, "height_A": 2.16, "nearest_neighbours_A": {"Mo": [2.74, 2.74, 2.83]}}, {"hop": "climbed", "top_eV": 1.5, "images_height_A": [2.16, 2.15, 2.06, 1.93, 1.84, 1.81, 1.82, 1.83, 1.69], "images_eV": [0.0, 0.05, 0.3, 0.88, 1.11, 1.23, 1.5, 1.5, 1.43], "images_cell_moment_muB": [4.0, 4.0, 4.0, 4.0, 2.0, 2.0, 4.0, 4.0, 4.0]}, {"minimum_eV": 1.43, "height_A": 1.69, "nearest_neighbours_A": {"Se": [2.4, 2.65, 2.79], "Mo": [2.52, 2.76]}}, {"hop": "climbed", "top_eV": 2.36, "images_height_A": [1.69, 1.16, 0.84, 0.31, 0.01, 0.0], "images_eV": [1.43, 1.71, 1.76, 2.36, 2.13, 2.18], "images_cell_moment_muB": [4.0, 4.0, 2.0, 0.0, 2.0, 2.0]}, {"minimum_eV": 2.18, "height_A": 0.0, "nearest_neighbours_A": {"Mo": [2.17, 2.44, 2.48], "Se": [2.38, 2.38, 2.6, 2.6]}}, {"hop": "a copy of another by symmetry", "top_eV": 2.36, "images_height_A": [-0.0, -0.01, -0.31, -0.84, -1.16, -1.69], "images_eV": [2.18, 2.13, 2.36, 1.76, 1.71, 1.43], "images_cell_moment_muB": [2.0, 2.0, 0.0, 2.0, 4.0, 4.0]}, {"minimum_eV": 1.43, "height_A": -1.69, "nearest_neighbours_A": {"Se": [2.4, 2.65, 2.79], "Mo": [2.52, 2.76]}}, {"hop": "a copy of another by symmetry", "top_eV": 1.5, "images_height_A": [-1.69, -1.83, -1.82, -1.81, -1.84, -1.93, -2.06, -2.15, -2.16], "images_eV": [1.43, 1.5, 1.5, 1.23, 1.11, 0.88, 0.3, 0.05, 0.0], "images_cell_moment_muB": [4.0, 4.0, 4.0, 2.0, 2.0, 4.0, 4.0, 4.0, 4.0]}, {"minimum_eV": 0.0, "height_A": -2.16, "nearest_neighbours_A": {"Mo": [2.74, 2.74, 2.83]}}], "crosses_this_far_from_the_axis_A": 1.8, "higher_paths_tops_eV": [2.54, 2.79]}, "structures": {"about": "Cartesian positions in Å, from r²SCAN+rVV10, of the guest and of 24 of the sheet's atoms about its way.", "cell": [[14.866, 8.583, 0.0], [-14.866, 8.583, 0.0], [0.0, 0.0, 17.0]], "empty": ["Mo 3.24 -1.87 0.00", "Mo 1.41 0.81 0.00", "Se 3.15 0.02 1.65", "Se 3.15 0.02 -1.65", "Mo 4.89 0.96 0.00", "Mo -1.41 0.81 0.00", "Mo -3.28 3.76 0.00", "Se -1.59 2.72 1.65", "Se -1.59 2.72 -1.65", "Mo 0.00 3.74 0.00", "Se 1.59 2.72 1.65", "Se 1.59 2.72 -1.65", "Se 0.00 5.68 1.65", "Se 0.00 5.68 -1.65", "Mo 3.28 3.76 0.00", "Mo -3.24 -1.87 0.00", "Se -1.56 -2.74 1.65", "Se -1.56 -2.74 -1.65", "Mo 0.00 -1.63 0.00", "Se 1.56 -2.74 1.65", "Se 1.56 -2.74 -1.65", "Mo -4.89 0.96 0.00", "Se -3.15 0.02 1.65", "Se -3.15 0.02 -1.65"], "landing_from_above": ["Cr 0.00 0.24 2.15", "Mo 3.28 -1.88 0.00", "Mo 1.54 0.80 -0.04", "Se 3.21 0.01 1.65", "Se 3.25 -0.01 -1.69", "Mo 4.93 0.95 -0.01", "Mo -1.54 0.80 -0.04", "Mo -3.28 3.76 0.00", "Se -1.60 2.71 1.64", "Se -1.60 2.75 -1.66", "Mo 0.00 3.75 -0.01", "Se 1.60 2.71 1.64", "Se 1.60 2.75 -1.66", "Se 0.00 5.68 1.65", "Se 0.00 5.69 -1.65", "Mo 3.28 3.76 0.00", "Mo -3.28 -1.88 0.00", "Se -1.58 -2.72 1.65", "Se -1.58 -2.73 -1.65", "Mo 0.00 -1.61 0.01", "Se 1.58 -2.72 1.65", "Se 1.58 -2.73 -1.65", "Mo -4.93 0.95 -0.01", "Se -3.21 0.01 1.65", "Se -3.24 -0.01 -1.69"], "top_of_the_path": ["Cr 0.22 1.56 0.34", "Mo 3.55 -1.93 -0.15", "Mo 1.71 0.00 -0.57", "Se 3.23 0.04 1.38", "Se 3.69 -0.12 -2.06", "Mo 5.01 0.95 -0.14", "Mo -1.94 0.61 0.13", "Mo -3.24 3.73 0.09", "Se -1.53 2.66 1.77", "Se -1.49 2.61 -1.42", "Mo 0.06 4.02 0.12", "Se 1.64 2.91 1.79", "Se 1.62 2.58 -1.45", "Se 0.01 5.86 1.78", "Se 0.02 5.76 -1.66", "Mo 3.33 3.80 0.04", "Mo -3.42 -1.94 0.05", "Se -1.69 -2.75 1.74", "Se -1.73 -2.75 -1.67", "Mo -0.36 -1.58 0.01", "Se 1.59 -2.54 1.46", "Se 1.51 -2.46 -1.69", "Mo -5.01 0.92 0.06", "Se -3.48 -0.11 1.85", "Se -3.42 -0.09 -1.69"]}, "run_times": ["relaxation with r²SCAN+rVV10 in our DFT code (3 atoms): 7 s on 8 vCPUs (AMD EPYC).", "starting structures, relaxed by the learned potential PET-MAD-S 1.6 (79 atoms): 41 s on 4 vCPUs (AMD EPYC).", "r²SCAN+rVV10 relaxations in our DFT code, with searches for lower electronic states, 23 runs (79 to 80 atoms): 153 to 1,674 s each on 16 vCPUs (AMD EPYC, Intel Xeon).", "a search for resting places and paths, by the learned potential PET-MAD-S 1.6 (80 atoms): 2,159 s on 8 vCPUs (AMD EPYC).", "r²SCAN+rVV10 climbing elastic band in our DFT code, with a search for lower electronic states at its top, 7 runs (80 atoms): 2,372 to 5,033 s each on 16 vCPUs (AMD EPYC).", "single points in our DFT code, with searches for lower electronic states, by r²SCAN+rVV10, rev-vdW-DF2, RPBE, 5 runs (1 to 80 atoms): 35 to 1,321 s each on 16 vCPUs (AMD EPYC, AMD EPYC 9755).", "HSE06+rVV10 single point in our DFT code, started from r²SCAN+rVV10's, with searches for lower electronic states, 4 runs (1 to 80 atoms): 17 to 94 s each on one H200.", "single points in our DFT code, with searches for lower electronic states, by r²SCAN+rVV10 (79 atoms): 498 s on 16 vCPUs (AMD EPYC).", "r²SCAN+rVV10 relaxation of the solid metal in our DFT code (2 atoms): 10 s on 8 vCPUs (AMD EPYC)."]}